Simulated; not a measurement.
{"formula": "GaNbO4", "space_group": "I-4", "property": "effective masses", "method": {"name": "r²SCAN+rVV10 without spin–orbit coupling or phonons, as the bare bands' conductivity masses, averaged over each edge's carriers at 300 K", "program": "The DFT code and BoltzTraP2 26.3.1", "known_error": "We have no test on bands as narrow as its holes', whose masses depend strongly on the functional, and whose real carriers often hop as small polarons, while in our tests the electrons' masses of 12 semiconductors were 8% off HSE06's."}, "notes": ["A carrier's mass is the harmonic mean over directions.", "The distance to the next band is the least at one k-point, among the states within 0.1 eV of the edge.", "The remaining notes are on the crystal's structure and ground state.", "In a wide-gap oxide of Ti, V, Nb, Ta, Mo or W, the gap in r²SCAN+rVV10 is typically 0 to 15% below the measured edge of absorption, by our tests."], "caution": "The crystal's structure or ground state is in some doubt; see the notes after the results.", "structure": {"cell": {"a": 5.783, "c": 8.394}, "sites": [["Ga", "2a", 0, 0, 0], ["Nb", "2c", 0, 0.5, 0.25], ["O", "8g", 0.0657, 0.2484, 0.1245]], "relaxed_in": "r²SCAN+rVV10", "starting_structure": "a calculated one from the Alexandria database"}, "values": {"electron_mass_mₑ": 1.2, "electron_masses_by_direction_mₑ": {"in the ab plane": 1.3, "along c": 1.1}, "electron_density_of_states_mass_mₑ": 1.2, "effective_density_of_conduction_states_at_300_K_per_cm3": 3.3e+19, "conduction_bottom_at": "Γ", "distance_to_the_next_conduction_band_eV": 0.2, "hole_mass_mₑ": 6.6, "hole_masses_by_direction_mₑ": {"in the ab plane": 5.7, "along c": 9.3}, "hole_density_of_states_mass_mₑ": 17, "effective_density_of_valence_states_at_300_K_per_cm3": 1.7e+21, "valence_top_at": "Γ", "distance_to_the_next_valence_band_eV": 0.0}, "ground_state": {"method": "r²SCAN+rVV10", "program": "dft", "energy_above_hull_meV_per_atom": 209, "magnetic_order": "none"}, "notes_on_the_results": {"notes": ["Two bands meet at the valence top.", "The remaining notes are on the crystal's structure and ground state.", "The crystal lies 209 meV per atom above another structure of this formula, one built by analogy with a form of InNbO₄, in space group P2/c.", "Another structure of this formula, one from the Materials Project in space group C2/m, lies 188 meV per atom below the crystal."]}, "run_times": {"this_property": ["r²SCAN+rVV10 single point with band energies (6 atoms, 4×4×4 k-mesh, bands at 52 k-points): 13 s on 4 vCPUs (AMD EPYC).", "r²SCAN+rVV10 single point with band energies, 4 runs (6 atoms, 4×4×4 k-mesh): from 9 s (bands at 257 k-points) to 11 s (bands at 298 k-points) on 16 vCPUs (AMD EPYC), summing to 39 s.", "BoltzTraP2, band interpolation and Boltzmann transport (6 atoms, 6 bands, 575 irreducible k-points): 8 s on 4 vCPUs (AMD EPYC).", "Together these used 12 vCPU-minutes."]}}